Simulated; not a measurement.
{"formula": "LiNb7O12", "space_group": "P2_1/c", "property": "Bader charges", "method": {"name": "r²SCAN, with Bader's analysis of the density", "program": "our DFT code", "known_error": "In our tests on over 100 crystals, our DFT code's and VASP's mean charges of an element differed by 0.01 e in the median, and by about 0.3 e at most, in perchlorates, where our DFT code's match a calculation with all the electrons."}, "notes": ["Sites are numbered by element in the order of the structure's list, and are given only where an element's atoms differ by 0.05 e or more.", "A Bader charge is not an oxidation state: in a salt it's usually smaller, and in an alloy it also counts how the atoms share the space.", "Our own script averages the atoms' charges, and gives any maximum of the density on a bond between two like atoms of a non-metal or metalloid to those atoms.", "The remaining notes are on the crystal's structure and ground state.", "r²SCAN can choose the wrong magnetic order, or give one to a crystal that really has none."], "caution": "The crystal's structure or ground state is in some doubt; see the notes after the results.", "structure": {"cell": {"a": 10.697, "b": 9.539, "c": 10.217, "beta": 104.02}, "sites": [["Li", "4e", 0.4177, 0.0734, 0.0306], ["Nb", "4e", 0.0026, 0.61, 0.6585], ["Nb", "4e", 0.1406, 0.6319, 0.9628], ["Nb", "4e", 0.1568, 0.1249, 0.6164], ["Nb", "4e", 0.2768, 0.1212, 0.4062], ["Nb", "4e", 0.2856, 0.6223, 0.2499], ["Nb", "4e", 0.4082, 0.6246, 0.0394], ["Nb", "4e", 0.4261, 0.1225, 0.6917], ["O", "2a", 0, 0, 0], ["O", "2c", 0, 0, 0.5], ["O", "4e", 0.0071, 0.2295, 0.6767], ["O", "4e", 0.1309, 0.748, 0.128], ["O", "4e", 0.1374, 0.507, 0.7838], ["O", "4e", 0.1414, 0.0092, 0.7881], ["O", "4e", 0.141, 0.2494, 0.9467], ["O", "4e", 0.2768, 0.7531, 0.4138], ["O", "4e", 0.2901, 0.2518, 0.2346], ["O", "4e", 0.4237, 0.0016, 0.8578], ["O", "4e", 0.4201, 0.7487, 0.203], ["O", "4e", 0.4327, 0.2341, 0.5159], ["O", "4e", 0.4298, 0.5021, 0.8665]], "relaxed_in": "r²SCAN", "starting_structure": "a calculated one from the Materials Project"}, "values": {"mean_charges_e": {"Li": 0.91, "Nb": 2.02, "O": -1.25}, "charges_of_unlike_sites_e": {"Nb1": 2.87, "Nb2": 1.92, "Nb3": 1.8, "Nb4": 1.9, "Nb5": 1.98, "Nb6": 1.72, "Nb7": 1.95, "O1": -1.15, "O2": -1.32, "O3": -1.21, "O4": -1.25, "O5": -1.21, "O6": -1.23, "O7": -1.24, "O8": -1.24, "O9": -1.24, "O10": -1.33, "O11": -1.24, "O12": -1.33, "O13": -1.3}, "mean_basin_volumes_Å3": {"Li": 3.6, "Nb": 11.3, "O": 13.8}}, "ground_state": {"method": "r²SCAN", "program": "our DFT code", "energy_above_hull_meV_per_atom": 63, "magnetic_order": "antiferromagnetic"}, "notes_on_the_results": {"notes": ["The remaining notes are on the crystal's structure and ground state.", "Against the structure on which the magnetic orders were first compared, the lowest one's relaxation shifts atoms by up to 0.08 Å.", "In r²SCAN, a gap as narrow as this crystal's is often half the real one, or less."]}, "run_times": {"this_property": ["Our DFT code, r²SCAN single point with Bader charges (80 atoms, 36 k-points, spin-polarised): 12 min on 16 vCPUs (Intel Xeon)."]}}